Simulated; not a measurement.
{"material": "amorphous SiO₂/largely crystalline HfO₂ with an oxide layer of Hg, at 10.9×10¹⁴ cations/cm²", "family": "thinner and thicker dipole layers between amorphous silica and largely crystalline hafnia", "design": {"dopant": "Hg", "codopant": null, "share": 50, "cations": 12}, "added_cations_1e14_per_cm2": {"Hg": 10.88}, "method": "Learned potentials made this structure. NEP89 quenched the two films, and PET-MAD relaxed them, and then, with every mass set to 25 u, melted the middle of the stack at 5000 K, held it at 3200 K for 4.5 ps, cooled it to 1400 K in 9 ps and then to 100 K, and relaxed it. r²SCAN at 500 eV (PAW, Γ point, dipole correction) then relaxed it for up to 12 steps, towards 0.12 eV/Å. Atoms tagged 0 stayed where the potentials put them, and those tagged 2 moved as one body. The undoped stacks' and crystalline oxides' values were calculated beforehand in the DFT code, with the same PAW files. A threshold shift is the vacuum step of a blank, which is the same stack with a layer of HfO₂, less this stack's. The blank's layer has as many cations as this one. What HSE06 adds to the blank is taken from a blank with eight. No cell was tested for whether bonds still join the silica to the hafnia.", "check_against_measurements": "At this dose the method failed its check. With La, Al and Y, mean shifts from the blank were 0.37 V off, where predicting no shift gives 0.29, though the three came out in the measured order. From the stack with no layer, which wasn't the check's zero, they were 0.20 V off. The measured values were interpolated or scaled from other doses, and the other elements and quantities are unchecked at this one. No measured shift was compared for Hg.", "limits": "There is no silicon channel, gate metal or fixed charge, and the layer was put at the interface by hand. The potentials have no explicit long-range electrostatics. PET-MAD's energies favour large dipoles more than r²SCAN's do, so it probably exaggerates differences between layers. The slab's free faces can set its gap. The melt's height is fixed by an assumed volume for each oxide, which the added thickness mostly repeats.", "note": "This is one small glass. Its step scatters from glass to glass by 0.6 to 1.2 V, depending on the layer, so only the mean of many is a prediction. A state's shares are as the DFT code divides it among the atoms, and another division would give other shares.", "zero_of_the_shifts": "The blank only adds HfO₂ to HfO₂, which should shift nothing, yet its vacuum step lies 0.41 ± 0.05 V from that of the stack with no layer, for an unknown cause. So the zero of these shifts is unsure by about that much, and those from the blank were mostly more negative than the measured ones.", "r2SCAN": {"vacuum_step_hafnia_less_silica_eV": -1.481, "slab_gap_eV": 1.573, "highest_filled_state_shares": {"O": 0.87, "Si": 0.0, "Hf": 0.0, "Hg": 0.12}, "lowest_empty_state_shares": {"O": 0.5, "Si": 0.01, "Hf": 0.03, "Hg": 0.46}, "threshold_shift_V": -0.329, "largest_force_left_eV_per_angstrom": 0.097, "dopants": {"Hg": {"effective_coordination_number": 2.82, "oxygen_bond_angstrom": 2.18, "share_of_its_oxygens_on_Si": 0.5, "share_of_its_oxygens_on_Hf": 0.42}}, "Si_O_Si_bridges": 42, "oxygens_on_one_Si": 12, "O_O_bonds": 1}, "structure_from_the_learned_potentials": {"cell_angstrom": [10.5, 10.5, 31.0], "elements": "O Si Si Si O O O Si O O O Si Si O Si O Si Si Si O Si O O Si O O O Si Si O O O O O Si O O Si O O Si O O O O Si O O Si O O O O Si O Si O O O Si Si O O Si O O O O O O O O Hf O O Hf O O O O Hf O O Hf Hf O Hf O O O Hf O Hf O O O O O Hf O Hf O O O Hf O O Hf O O Hf Hf O O Hf O O O O Hf Hf O O O O Hf O Hf O O Hf O O O Hf O O O Hf O Hf O O Hf Hg O O Hg Hg O Hg Hg O Hg O Hg Hg O Hg O O Hg Hg O O O Hg O", "tags": "111000111110010001101110010110011100010110000011001010110000011100100001212122111212211222111112212121112212111121222211221111222212112222221121111111111111111111111111", "positions_angstrom": [[5.101, 8.351, 12.798], [4.683, 4.133, 11.604], [6.75, 6.906, 9.368], [1.159, 3.825, 6.263], [6.919, 7.622, 6.278], [6.469, 1.469, 6.5], [0.052, 4.257, 10.245], [10.328, 4.615, 11.826], [1.327, 6.887, 19.943], [9.81, 0.865, 10.352], [3.346, 8.211, 10.792], [8.874, 3.632, 6.588], [10.361, 4.846, 8.764], [4.224, 0.64, 13.912], [3.841, 4.795, 6.067], [1.033, 4.197, 7.85], [7.846, 0.888, 7.177], [8.242, 1.294, 10.195], [3.193, 9.773, 10.444], [4.77, 3.497, 5.668], [7.672, 4.276, 10.771], [1.63, 10.133, 10.714], [7.265, 10.238, 16.056], [8.081, 8.376, 7.162], [1.217, 0.791, 8.5], [0.448, 6.008, 12.323], [1.856, 8.238, 7.68], [6.232, 8.949, 16.298], [0.466, 10.492, 9.67], [8.982, 2.022, 6.882], [10.392, 9.069, 9.132], [6.274, 3.955, 11.5], [7.414, 0.846, 11.492], [6.123, 7.308, 10.778], [2.26, 1.358, 7.397], [3.602, 4.779, 7.666], [3.718, 9.927, 8.89], [0.894, 2.173, 13.622], [2.317, 4.683, 5.474], [8.701, 4.643, 11.975], [3.594, 1.359, 12.609], [7.567, 8.204, 8.722], [1.594, 2.268, 6.248], [10.159, 4.002, 5.637], [4.715, 6.122, 5.745], [6.066, 3.047, 6.551], [4.457, 5.658, 12.172], [8.142, 2.913, 10.049], [0.318, 7.854, 8.156], [0.245, 6.421, 8.929], [2.438, 9.178, 14.531], [8.157, 9.908, 6.621], [1.998, 1.417, 12.73], [4.162, 3.597, 8.608], [0.337, 3.402, 12.738], [5.576, 6.91, 12.278], [7.372, 3.883, 6.026], [3.384, 2.216, 8.209], [7.768, 0.681, 8.763], [3.17, 9.232, 7.514], [5.41, 7.195, 6.755], [4.003, 4.004, 10.144], [7.574, 5.542, 9.748], [3.75, 10.01, 15.017], [5.585, 6.609, 8.27], [2.811, 0.039, 6.62], [3.994, 0.426, 11.314], [9.612, 7.793, 7.035], [8.996, 4.578, 7.911], [4.389, 8.449, 6.823], [5.712, 3.369, 8.123], [6.81, 6.394, 13.198], [4.226, 0.01, 25.097], [9.905, 8.643, 21.688], [5.699, 0.011, 23.712], [5.731, 1.714, 20.301], [2.934, 8.767, 25.469], [8.219, 7.009, 23.518], [3.604, 5.544, 16.073], [2.298, 8.84, 18.298], [3.848, 10.152, 18.308], [8.222, 3.51, 23.519], [8.962, 7.668, 19.476], [4.226, 3.51, 25.1], [6.81, 5.263, 24.004], [6.821, 5.968, 18.728], [8.316, 6.862, 17.767], [5.694, 7.011, 23.71], [0.127, 1.76, 25.52], [0.127, 8.761, 25.522], [8.38, 3.527, 21.456], [1.757, 5.191, 21.929], [3.093, 3.578, 21.391], [7.013, 1.86, 21.939], [6.991, 5.314, 21.815], [2.973, 0.011, 23.511], [5.374, 8.759, 25.525], [2.325, 8.787, 21.716], [9.478, 3.51, 25.1], [2.352, 0.64, 19.566], [1.56, 5.264, 23.998], [10.233, 10.334, 19.835], [5.12, 1.424, 18.282], [10.097, 2.363, 18.317], [1.564, 1.762, 23.997], [0.442, 7.013, 23.707], [9.41, 5.242, 17.451], [6.814, 1.76, 24.005], [1.736, 1.726, 21.85], [9.584, 1.919, 21.275], [8.655, 7.157, 21.456], [0.509, 8.55, 19.207], [5.698, 3.511, 23.713], [4.234, 5.278, 21.734], [1.563, 8.763, 23.996], [0.447, 0.012, 23.706], [0.125, 5.262, 25.523], [5.372, 5.262, 25.526], [4.723, 10.304, 20.25], [0.659, 1.707, 19.98], [9.476, 7.011, 25.1], [8.224, 0.004, 23.519], [4.282, 1.861, 21.715], [4.299, 6.816, 19.822], [9.417, 5.207, 21.073], [8.695, 10.319, 21.41], [2.971, 3.513, 23.516], [9.481, 0.008, 25.099], [8.185, 5.263, 25.473], [8.187, 1.763, 25.474], [3.133, 0.16, 21.419], [2.931, 5.266, 25.469], [7.328, 8.738, 21.802], [4.63, 3.567, 19.901], [6.812, 8.761, 24.003], [2.967, 7.02, 23.514], [0.446, 3.513, 23.707], [2.935, 1.763, 25.468], [4.223, 7.012, 25.098], [5.375, 1.76, 25.526], [5.686, 5.234, 20.265], [4.676, 4.625, 15.846], [8.185, 8.76, 25.476], [2.83, 6.809, 21.336], [4.716, 2.937, 17.0], [7.172, 7.619, 16.304], [7.486, 0.48, 19.909], [8.558, 1.998, 14.718], [7.927, 3.547, 17.762], [5.452, 9.024, 17.741], [0.318, 5.003, 19.209], [1.905, 7.127, 11.595], [5.048, 9.036, 15.217], [3.955, 6.519, 17.822], [7.16, 3.39, 19.818], [0.676, 2.581, 16.664], [6.352, 9.78, 12.131], [7.171, 3.178, 15.626], [9.175, 8.173, 13.731], [10.18, 1.126, 13.98], [3.454, 0.263, 16.428], [7.672, 0.197, 17.963], [6.895, 4.851, 14.43], [10.199, 8.162, 17.35], [1.759, 3.453, 19.808], [4.152, 2.893, 12.498], [1.01, 8.666, 15.851], [1.637, 2.747, 14.963]]}, "structure_after_r2SCAN": {"cell_angstrom": [10.5, 10.5, 31.0], "elements": "O Si Si Si O O O Si O O O Si Si O Si O Si Si Si O Si O O Si O O O Si Si O O O O O Si O O Si O O Si O O O O Si O O Si O O O O Si O Si O O O Si Si O O Si O O O O O O O O Hf O O Hf O O O O Hf O O Hf Hf O Hf O O O Hf O Hf O O O O O Hf O Hf O O O Hf O O Hf O O Hf Hf O O Hf O O O O Hf Hf O O O O Hf O Hf O O Hf O O O Hf O O O Hf O Hf O O Hf Hg O O Hg Hg O Hg Hg O Hg O Hg Hg O Hg O O Hg Hg O O O Hg O", "tags": "111000111110010001101110010110011100010110000011001010110000011100100001212122111212211222111112212121112212111121222211221111222212112222221121111111111111111111111111", "positions_angstrom": [[5.126, 8.38, 12.931], [4.666, 4.224, 11.594], [6.733, 6.93, 9.383], [1.159, 3.825, 6.263], [6.919, 7.622, 6.278], [6.469, 1.469, 6.5], [0.032, 4.251, 10.238], [10.336, 4.648, 11.808], [1.883, 7.645, 20.181], [9.793, 0.873, 10.35], [3.362, 8.283, 10.877], [8.874, 3.632, 6.588], [10.361, 4.846, 8.764], [4.475, 0.926, 13.873], [3.841, 4.795, 6.067], [1.033, 4.197, 7.85], [7.846, 0.888, 7.177], [8.221, 1.303, 10.195], [3.191, 9.828, 10.456], [4.77, 3.497, 5.668], [7.651, 4.272, 10.82], [1.619, 10.161, 10.72], [7.708, 10.905, 16.258], [8.081, 8.376, 7.162], [1.217, 0.791, 8.5], [0.345, 6.109, 12.212], [1.856, 8.238, 7.68], [6.71, 9.583, 16.451], [0.452, 10.502, 9.668], [8.982, 2.022, 6.882], [10.392, 9.069, 9.132], [6.248, 3.968, 11.544], [7.39, 0.851, 11.483], [6.05, 7.412, 10.746], [2.26, 1.358, 7.397], [3.602, 4.779, 7.666], [3.718, 9.927, 8.89], [1.034, 2.362, 13.708], [2.317, 4.683, 5.474], [8.722, 4.54, 12.024], [3.615, 1.46, 12.613], [7.567, 8.204, 8.722], [1.594, 2.268, 6.248], [10.159, 4.002, 5.637], [4.715, 6.122, 5.745], [6.066, 3.047, 6.551], [4.462, 5.744, 12.174], [8.097, 2.923, 10.052], [0.318, 7.854, 8.156], [0.245, 6.421, 8.929], [2.928, 9.517, 14.85], [8.157, 9.908, 6.621], [2.032, 1.384, 12.898], [4.162, 3.597, 8.608], [0.531, 3.526, 12.714], [5.577, 6.992, 12.262], [7.372, 3.883, 6.026], [3.384, 2.216, 8.209], [7.768, 0.681, 8.763], [3.17, 9.232, 7.514], [5.41, 7.195, 6.755], [4.021, 4.087, 10.119], [7.555, 5.577, 9.832], [4.206, 10.462, 15.17], [5.585, 6.609, 8.27], [2.811, 0.039, 6.62], [3.97, 0.5, 11.323], [9.612, 7.793, 7.035], [8.996, 4.578, 7.911], [4.389, 8.449, 6.823], [5.712, 3.369, 8.123], [6.915, 6.457, 13.013], [4.859, 0.798, 25.308], [10.518, 9.384, 21.761], [6.331, 0.799, 23.923], [6.302, 2.461, 20.512], [3.566, 9.555, 25.68], [8.851, 7.797, 23.729], [3.808, 6.169, 16.412], [2.74, 9.653, 18.59], [4.345, 10.876, 18.481], [8.854, 4.298, 23.73], [9.402, 8.447, 19.693], [4.859, 4.298, 25.311], [7.443, 6.051, 24.215], [7.364, 6.699, 18.924], [8.85, 7.615, 17.957], [6.326, 7.799, 23.921], [0.76, 2.548, 25.731], [0.759, 9.55, 25.734], [8.97, 4.315, 21.664], [2.364, 5.969, 22.144], [3.686, 4.356, 21.603], [7.624, 2.602, 22.133], [7.589, 6.114, 22.012], [3.606, 0.799, 23.723], [6.007, 9.547, 25.736], [2.892, 9.572, 21.93], [10.111, 4.298, 25.312], [2.953, 1.474, 19.756], [2.192, 6.053, 24.209], [10.804, 11.162, 20.054], [5.64, 2.151, 18.472], [10.706, 3.15, 18.494], [2.196, 2.55, 24.208], [1.075, 7.802, 23.918], [9.965, 6.006, 17.656], [7.446, 2.548, 24.216], [2.338, 2.517, 22.051], [10.185, 2.739, 21.468], [9.218, 7.895, 21.656], [0.96, 9.303, 19.546], [6.331, 4.299, 23.924], [4.829, 6.06, 21.94], [2.195, 9.551, 24.207], [1.08, 0.8, 23.918], [0.758, 6.05, 25.734], [6.004, 6.05, 25.737], [5.285, 11.047, 20.43], [1.254, 2.515, 20.176], [10.109, 7.799, 25.311], [8.857, 0.792, 23.731], [4.886, 2.622, 21.927], [4.852, 7.588, 20.017], [10.0, 5.974, 21.226], [9.271, 11.11, 21.601], [3.604, 4.301, 23.727], [10.114, 0.796, 25.31], [8.817, 6.051, 25.685], [8.82, 2.551, 25.686], [3.715, 0.939, 21.612], [3.564, 6.055, 25.68], [7.943, 9.535, 22.03], [5.209, 4.326, 20.107], [7.444, 9.549, 24.214], [3.599, 7.808, 23.725], [1.078, 4.301, 23.919], [3.567, 2.552, 25.68], [4.856, 7.801, 25.309], [6.008, 2.548, 25.737], [6.256, 6.001, 20.466], [4.908, 5.312, 16.085], [8.817, 9.548, 25.687], [3.405, 7.59, 21.548], [5.142, 3.684, 17.269], [7.68, 8.284, 16.477], [8.059, 1.231, 20.091], [8.797, 2.518, 15.038], [8.504, 4.336, 18.02], [5.891, 9.68, 17.867], [0.943, 5.779, 19.32], [1.854, 7.205, 11.564], [5.609, 9.611, 15.276], [4.313, 7.201, 18.085], [7.726, 4.142, 20.038], [1.109, 3.123, 16.734], [6.356, 9.817, 12.218], [7.568, 3.848, 15.974], [9.704, 8.852, 13.759], [10.274, 1.456, 14.238], [4.001, 0.824, 16.535], [8.106, 0.85, 18.163], [7.143, 5.256, 14.545], [10.641, 8.908, 17.65], [2.35, 4.261, 20.019], [4.008, 3.03, 12.448], [1.491, 9.219, 16.181], [1.875, 3.042, 14.932]]}, "run_times": ["melt and quench of 2 cells with the learned potential PET-MAD, 64 runs (168 atoms): 2,185 to 7,542 s each on 4 vCPUs (AMD EPYC, Intel Xeon).", "r²SCAN relaxation, 117 runs (168 atoms): 182 to 1,627 s each on 16 vCPUs (AMD EPYC, Intel Xeon).", "HSE06 single point, 3 runs (168 atoms): 560 to 1,955 s each on 16 vCPUs (AMD EPYC, Intel Xeon)."]}